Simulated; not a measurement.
{"formula": "GdYO3", "space_group": "Pnma", "property": "dielectric response", "method": {"name": "r²SCAN finite displacements for the vibrations and the Born charges, by forces and Berry phases, and HSE06 perturbation theory for the electronic permittivity, at 0 K, in its magnetic order", "program": "dft", "known_error": "In our tests of this method on magnetic insulators in which HSE06 gave a value, most of them with a U, the electronic permittivity was typically 5% from the measured one (12 crystals, whose mean errors reached 10%), and the static one typically 7% (15, many measured at room temperature, whose mean errors reached 21%)."}, "notes": ["The indices and the reflectance, at normal incidence, hold well below the gap and above the vibrations, and the polarisability is by Clausius and Mossotti's relation. A single permittivity is a mean over directions, and the single index and the reflectance follow from the mean electronic permittivity. The principal indices are listed lowest first, and the birefringence is their spread.", "Tensors have x along a and y in the plane of a and b, and a Born tensor is that of the atom at its site's listed position, with a row for each direction of the field. An element's sites are numbered in the structure's order.", "The listed frequencies are harmonic, at Γ and transverse, with each degenerate set given once, and a negative one is imaginary. Stability away from Γ wasn't calculated.", "The remaining notes are on the crystal's structure and ground state.", "The gap in r²SCAN is typically 20 to 30% too narrow, by our tests.", "r²SCAN can choose the wrong magnetic order, or give one to a crystal that really has none."], "caution": "Some of these results are doubtful; see the notes after them.", "structure": {"cell": {"a": 5.955, "b": 8.471, "c": 5.694}, "sites": [["Gd", "4c", 0.0531, 0.25, 0.4785], ["Y", "4a", 0, 0, 0], ["O", "4c", 0.4221, 0.25, 0.6492], ["O", "8d", 0.1911, 0.5802, 0.688]], "relaxed_in": "r²SCAN", "starting_structure": "a guess, made by putting other elements into another crystal's structure, and relaxing or resizing it with learned potentials"}, "values": {"static_permittivity": null, "electronic_permittivity": 3.95, "ionic_permittivity": null, "refractive_index": 1.99, "principal_refractive_indices": [1.949, 2.002, 2.01], "birefringence": 0.06, "reflectance_below_the_gap": 0.109, "electronic_polarisability_Å3_per_formula_unit": 8.5, "static_permittivity_tensor": null, "electronic_permittivity_tensor": [[4.01, 0, 0], [0, 3.8, 0], [0, 0, 4.04]], "born_charges_e": [{"site": "Gd", "mean": 3.85, "tensor": [[4.11, 0, 0.14], [0, 3.34, 0], [0.3, 0, 4.1]]}, {"site": "Y", "mean": 3.9, "tensor": [[3.95, -0.11, 0.21], [-0.1, 3.79, 0.29], [0.07, 0.22, 3.97]]}, {"site": "O1", "mean": -2.58, "tensor": [[-2.31, 0, -0.55], [0, -2.6, 0], [-0.57, 0, -2.85]]}, {"site": "O2", "mean": -2.58, "tensor": [[-2.88, 0.32, 0.21], [0.35, -2.26, 0.16], [0.19, 0.13, -2.61]]}], "infrared_active_frequencies_cm-1": [-53, 61, 90, 138, 145, 157, 177, 183, 187, 228, 229, 245, 264, 272, 296, 332, 337, 381, 386, 401, 446, 461, 475, 521, 530], "permittivity_that_each_adds": null, "other_optical_frequencies_cm-1": [50, 71, 84, 92, 110, 112, 119, 132, 150, 166, 176, 226, 239, 250, 277, 282, 334, 340, 362, 369, 398, 399, 424, 430, 462, 481, 489, 505, 530, 543, 619, 631], "highest_polar_longitudinal_frequency_cm-1": 659}, "ground_state": {"method": "r²SCAN", "program": "dft", "energy_above_hull_meV_per_atom": 76, "magnetic_order": "antiferromagnetic"}, "notes_on_the_results": {"notes": ["Those differ slightly, which adds to the error of any difference between the runs, and can by itself fail a check.", "Perturbation theory here doesn't take r²SCAN with spin, so the electronic permittivity is HSE06's, on the same structure. The field's k-mesh was a little too coarse. So HSE06's response is corrected by half of the change that PBEsol shows from that mesh to a converged one, since HSE06's electronic permittivity changed by about that share in our tests. Uncorrected, the mean electronic permittivity is 3.90.", "The static permittivity is too unsure to count as a result. A vibration at Γ is imaginary, at 53i cm⁻¹, so in r²SCAN the crystal would distort, unless zero-point motion or heat holds it. The ions' response holds only at a minimum. Moving the atoms along the vibration at 53i cm⁻¹ would lower the space group to Pna2_1. From the electrons and the real vibrations alone, the static permittivity would be 30.0 along a, 12.9 along b and 27.8 along c, with a mean of 23.6. That leaves out a polar vibration that came out imaginary or at zero, so a real crystal's value may be far higher for a field along that vibration's dipole.", "The lowest optical vibration's kinetic energy is 78% O and 12% Gd, and the highest one's 100% O.", "By site, the lowest vibration's kinetic energy is 76% O2 and 12% Gd.", "The structure's symmetry forbids piezoelectricity.", "For comparison, the crystal was relaxed again and calculated wholly in PBEsol. Its volume there is 1.9% smaller. Its gap on the k-mesh is then 3.43 eV. That gives a mean electronic permittivity of 4.67 and no firm static one, with the lowest vibration at 53i cm⁻¹. That relaxation, and any run in PBEsol with phonons or Berry phases, count in this record's times, but not in its values.", "The remaining notes are on the crystal's structure and ground state.", "Another structure of this formula, one built by analogy with a form of GdErO₃, in space group C2, lies 73 meV per atom below the crystal."]}, "run_times": {"this_property": ["r²SCAN finite-difference Γ-point phonons with their ground state (20 atoms, 36 k-points, spin-polarised): 6.4 min on 16 vCPUs (Intel Xeon).", "r²SCAN single point with Berry-phase polarisation (20 atoms, 48 k-points, spin-polarised): 66 s on 4 vCPUs (Intel Xeon).", "r²SCAN single point with Berry-phase polarisation, 17 runs (20 atoms, 48 k-points, spin-polarised): 10 to 38 s each on 16 vCPUs, summing to 6.0 min.", "HSE06 single point (20 atoms, 8 k-points, spin-polarised): 35 s on 16 vCPUs (Intel Xeon).", "HSE06 DFPT permittivity and Born charges with their ground state (20 atoms, 8 k-points, spin-polarised): 11 min on 16 vCPUs (Intel Xeon).", "PBEsol single point (20 atoms, 36 k-points, spin-polarised): 22 s on 4 vCPUs (AMD EPYC).", "PBEsol single point, 2 runs (20 atoms, 150 k-points, spin-polarised): 18 to 20 s each on 16 vCPUs (AMD EPYC).", "PBEsol single point with band energies, 4 runs (20 atoms, 150 k-points, spin-polarised): from 16 s (bands at 15 k-points) to 47 s (bands at 72 k-points) on 16 vCPUs, summing to 2.1 min.", "PBEsol DFPT permittivity and Born charges with their ground state (20 atoms, 8 k-points, spin-polarised): 4.4 min on 4 vCPUs (Intel Xeon).", "PBEsol DFPT permittivity and Born charges with their ground state (20 atoms, 36 k-points, further k-points of its own for the field's response, spin-polarised): 62 s on 16 vCPUs (Intel Xeon).", "PBEsol relaxation (20 atoms, 36 k-points, spin-polarised, 6 steps): 16 s on 16 vCPUs (AMD EPYC).", "PBEsol DFPT Γ-point phonons, permittivity and Born charges with their ground state (20 atoms, 36 k-points, further k-points of its own for the field's response, spin-polarised): 2.7 min on 16 vCPUs (Intel Xeon).", "Together these used 8.7 vCPU-hours."]}}